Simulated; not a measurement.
{"material": "amorphous SiO₂/largely crystalline HfO₂ with an oxide layer of 50% Ca and 50% Na", "family": "dipole layers between amorphous silica and largely crystalline hafnia", "design": {"dopant": "Na", "codopant": "Ca", "share": 50}, "added_cations_1e14_per_cm2": {"Ca": 3.63, "Na": 3.63}, "method": "Learned potentials made this structure. NEP89 quenched the two films, and PET-MAD relaxed them, and then, with every mass set to 25 u, melted the middle of the stack at 5000 K, held it at 3200 K for 4.5 ps, cooled it to 1400 K in 9 ps and then to 100 K, and relaxed it. r²SCAN at 500 eV (PAW, Γ point, dipole correction) then relaxed it for up to 12 steps, towards 0.12 eV/Å. Atoms tagged 0 stayed where the potentials put them, and those tagged 2 moved as one body. The undoped stacks' and crystalline oxides' values were calculated beforehand in the DFT code, with the same PAW files. A threshold shift is the vacuum step of a blank, which is the same stack with a layer of HfO₂, less this stack's.", "check_against_measurements": "This method missed its check: for six elements, differences between mean shifts were 0.32 V off, where 0.25 was allowed and predicting no change gives 0.44. That supports a large change's direction, and not its size. The other quantities are unchecked. No measured shift was compared for Ca. No measured shift was compared for Na.", "limits": "There is no silicon channel, gate metal or fixed charge, and the layer was put at the interface by hand. The potentials have no explicit long-range electrostatics. PET-MAD's energies favour large dipoles more than r²SCAN's do, so it probably exaggerates differences between layers. The slab's free faces can set its gap. The melt's height is fixed by an assumed volume for each oxide, which the added thickness mostly repeats.", "note": "This is one small glass. Its step scatters from glass to glass by 0.6 to 1.2 V, depending on the layer, so only the mean of many is a prediction. A state's shares are as the DFT code divides it among the atoms, and another division would give other shares.", "zero_of_the_shifts": "The blank only adds HfO₂ to HfO₂, which should shift nothing, yet its vacuum step lies 0.26 ± 0.05 V from that of the stack with no layer, for an unknown cause. So the zero of these shifts is unsure by about that much, and those from the blank were mostly more negative than the measured ones.", "threshold_shift_of_all_cells_V": {"mean": -1.185, "standard_error": 0.087, "cells": 128, "mean_from_the_stack_with_no_layer": -0.92}, "r2SCAN": {"vacuum_step_hafnia_less_silica_eV": 0.419, "slab_gap_eV": 3.681, "highest_filled_state_shares": {"Si": 0.0, "O": 0.95, "Hf": 0.05, "Ca": 0.0, "Na": 0.0}, "lowest_empty_state_shares": {"Si": 0.22, "O": 0.67, "Hf": 0.01, "Ca": 0.05, "Na": 0.05}, "threshold_shift_V": -1.791, "largest_force_left_eV_per_angstrom": 0.117, "dopants": {"Ca": {"effective_coordination_number": 3.86, "oxygen_bond_angstrom": 2.299, "share_of_its_oxygens_on_Si": 0.38, "share_of_its_oxygens_on_Hf": 0.62}, "Na": {"effective_coordination_number": 3.9, "oxygen_bond_angstrom": 2.332, "share_of_its_oxygens_on_Si": 0.44, "share_of_its_oxygens_on_Hf": 0.56}}, "Si_O_Si_bridges": 45, "oxygens_on_one_Si": 6, "O_O_bonds": 0}, "structure_from_the_learned_potentials": {"cell_angstrom": [10.5, 10.5, 28.0], "elements": "Si Si Si O Si O Si O O O O Si Si Si Si O O Si O Si Si O O Si O Si O O Si O O Si O Si O Si Si O Si Si Si O O O O O O O O Si O O O O Si O O O O O O O O O O O O O O O O O O Hf Hf O O O O O O O O O Hf O O O O O O O O Hf O O O Hf O Hf O O Hf O Hf Hf Hf O O O Hf O O Hf Hf O O Hf O O Hf Hf O O O Hf Hf O O Hf Hf O Hf O O O O Hf Hf O O Hf O O Ca Na Ca O O Na O Ca Na O Na O Ca O", "tags": "10111100011101110101110110100110100001000111000001010100100100000101011121111211211122212221211122121122112222222211222211212111121121211212122111111111111111", "positions_angstrom": [[3.016, 7.056, 11.067], [4.583, 10.281, 6.004], [5.731, 6.116, 10.933], [2.978, 0.508, 9.687], [1.838, 1.862, 13.05], [8.33, 3.898, 9.98], [7.96, 3.932, 8.389], [3.571, 0.845, 5.246], [2.392, 4.998, 7.508], [1.937, 3.401, 12.526], [5.917, 6.912, 9.55], [8.61, 6.586, 11.761], [2.43, 1.911, 5.763], [4.69, 1.305, 12.826], [4.548, 3.304, 10.261], [4.258, 10.416, 12.033], [4.439, 0.126, 7.607], [1.831, 4.352, 11.226], [9.932, 1.533, 7.262], [9.457, 3.847, 11.136], [9.464, 1.823, 13.524], [4.459, 6.738, 11.756], [4.771, 2.489, 8.784], [2.905, 10.251, 11.169], [5.524, 4.556, 10.532], [3.667, 1.329, 8.408], [3.184, 6.625, 9.531], [2.744, 3.464, 5.334], [8.448, 7.494, 6.56], [9.177, 7.732, 12.684], [5.885, 1.221, 13.8], [3.612, 7.319, 6.291], [1.96, 5.949, 11.718], [7.721, 10.218, 5.822], [0.664, 5.128, 5.642], [2.115, 6.365, 8.339], [6.062, 6.389, 8.029], [9.476, 2.51, 12.027], [2.249, 4.91, 5.883], [8.604, 1.15, 8.116], [9.87, 1.815, 5.658], [3.027, 3.893, 10.229], [8.545, 2.614, 14.547], [0.174, 8.839, 9.927], [9.361, 3.34, 5.321], [0.924, 1.578, 5.193], [7.606, 2.42, 7.931], [9.434, 7.773, 7.838], [8.337, 8.736, 5.52], [10.07, 7.531, 9.284], [4.711, 6.505, 7.169], [4.717, 2.358, 11.557], [7.852, 10.403, 7.435], [8.999, 0.306, 13.371], [9.651, 4.77, 6.064], [9.295, 4.494, 7.637], [0.68, 6.361, 9.025], [6.132, 10.405, 5.477], [3.072, 6.178, 5.234], [9.257, 5.125, 12.136], [4.128, 8.732, 5.704], [7.008, 7.414, 7.254], [8.808, 6.131, 5.73], [6.715, 4.896, 8.019], [2.352, 7.602, 7.3], [8.866, 6.885, 10.185], [8.712, 0.802, 5.079], [0.57, 1.793, 14.025], [2.51, 1.845, 7.39], [9.081, 0.784, 9.578], [6.974, 6.373, 11.928], [0.444, 4.023, 10.488], [8.648, 1.676, 22.848], [3.336, 6.903, 18.765], [8.555, 0.026, 18.765], [6.118, 8.8, 15.343], [9.822, 0.052, 17.139], [8.618, 3.427, 20.893], [9.922, 3.314, 17.155], [1.103, 8.534, 15.328], [0.963, 8.662, 22.921], [4.549, 8.748, 19.254], [1.911, 5.406, 15.263], [4.465, 5.159, 19.295], [4.772, 5.164, 21.378], [8.651, 8.668, 22.857], [8.615, 10.415, 20.901], [2.106, 5.324, 18.317], [5.892, 3.418, 21.081], [3.402, 1.669, 22.86], [8.621, 6.926, 20.892], [4.519, 1.637, 19.305], [0.648, 6.92, 21.092], [3.207, 3.504, 18.686], [7.934, 5.127, 17.718], [10.398, 6.924, 17.366], [3.404, 8.659, 22.848], [7.362, 6.917, 22.474], [4.615, 3.242, 17.266], [10.028, 5.172, 21.379], [9.625, 5.333, 15.342], [7.069, 10.428, 17.398], [7.356, 3.422, 22.474], [3.369, 6.898, 20.9], [8.859, 6.787, 18.685], [3.181, 10.401, 18.749], [10.028, 8.667, 21.391], [3.362, 10.421, 20.903], [3.363, 3.408, 20.894], [3.402, 5.155, 22.854], [10.028, 1.67, 21.386], [0.961, 1.67, 22.916], [0.958, 5.17, 22.912], [7.359, 10.419, 22.482], [5.728, 8.7, 17.23], [3.303, 1.656, 13.758], [0.64, 3.42, 21.095], [2.113, 10.416, 22.491], [6.212, 8.665, 22.905], [0.641, 10.417, 21.108], [8.551, 3.396, 18.703], [7.996, 4.205, 15.692], [6.207, 5.168, 22.903], [1.886, 0.098, 17.09], [8.648, 5.176, 22.844], [0.706, 4.999, 16.723], [5.864, 1.629, 17.798], [7.3, 1.715, 19.238], [9.848, 1.659, 19.186], [2.111, 6.912, 22.484], [0.602, 8.882, 17.134], [7.236, 7.754, 18.105], [4.771, 1.669, 21.384], [1.964, 3.203, 16.914], [6.209, 1.675, 22.907], [2.04, 1.731, 19.047], [9.643, 8.762, 19.174], [4.78, 8.663, 21.381], [0.716, 1.701, 17.555], [5.887, 10.419, 21.097], [1.719, 0.63, 11.927], [2.112, 3.416, 22.482], [5.894, 6.914, 21.083], [9.786, 5.039, 19.34], [7.401, 0.123, 14.973], [0.701, 0.17, 8.721], [0.388, 6.798, 14.114], [2.071, 8.548, 18.547], [7.332, 2.773, 17.005], [5.803, 5.384, 17.495], [2.628, 8.635, 11.213], [9.336, 9.91, 11.367], [3.155, 9.924, 15.3], [4.412, 7.125, 17.133], [6.386, 6.955, 14.194], [4.541, 0.022, 17.234], [3.829, 4.159, 15.341], [6.256, 4.898, 15.148]]}, "structure_after_r2SCAN": {"cell_angstrom": [10.5, 10.5, 28.0], "elements": "Si Si Si O Si O Si O O O O Si Si Si Si O O Si O Si Si O O Si O Si O O Si O O Si O Si O Si Si O Si Si Si O O O O O O O O Si O O O O Si O O O O O O O O O O O O O O O O O O Hf Hf O O O O O O O O O Hf O O O O O O O O Hf O O O Hf O Hf O O Hf O Hf Hf Hf O O O Hf O O Hf Hf O O Hf O O Hf Hf O O O Hf Hf O O Hf Hf O Hf O O O O Hf Hf O O Hf O O Ca Na Ca O O Na O Ca Na O Na O Ca O", "tags": "10111100011101110101110110100110100001000111000001010100100100000101011121111211211122212221211122121122112222222211222211212111121121211212122111111111111111", "positions_angstrom": [[3.001, 7.054, 11.059], [4.583, 10.281, 6.004], [5.709, 6.109, 10.923], [2.977, 0.504, 9.674], [1.804, 1.853, 13.016], [8.315, 3.903, 9.973], [7.96, 3.932, 8.389], [3.571, 0.845, 5.246], [2.392, 4.998, 7.508], [1.915, 3.39, 12.49], [5.898, 6.914, 9.543], [8.58, 6.586, 11.724], [2.43, 1.911, 5.763], [4.659, 1.314, 12.816], [4.525, 3.306, 10.252], [4.254, 10.414, 12.024], [4.439, 0.126, 7.607], [1.815, 4.348, 11.197], [9.932, 1.533, 7.262], [9.456, 3.865, 11.114], [9.433, 1.838, 13.471], [4.443, 6.733, 11.753], [4.771, 2.489, 8.784], [2.903, 10.25, 11.161], [5.505, 4.554, 10.524], [3.667, 1.329, 8.408], [3.184, 6.623, 9.523], [2.744, 3.464, 5.334], [8.448, 7.494, 6.56], [9.136, 7.774, 12.6], [5.874, 1.295, 13.764], [3.612, 7.319, 6.291], [1.949, 5.94, 11.688], [7.721, 10.218, 5.822], [0.664, 5.128, 5.642], [2.115, 6.365, 8.339], [6.062, 6.389, 8.029], [9.497, 2.516, 11.972], [2.249, 4.91, 5.883], [8.604, 1.15, 8.116], [9.87, 1.815, 5.658], [3.008, 3.898, 10.193], [8.508, 2.667, 14.444], [0.155, 8.827, 9.937], [9.361, 3.34, 5.321], [0.924, 1.578, 5.193], [7.606, 2.42, 7.931], [9.434, 7.773, 7.838], [8.337, 8.736, 5.52], [10.061, 7.523, 9.285], [4.711, 6.505, 7.169], [4.661, 2.36, 11.542], [7.852, 10.403, 7.435], [8.944, 0.331, 13.312], [9.651, 4.77, 6.064], [9.295, 4.494, 7.637], [0.679, 6.364, 9.016], [6.132, 10.405, 5.477], [3.072, 6.178, 5.234], [9.25, 5.143, 12.106], [4.128, 8.732, 5.704], [7.008, 7.414, 7.254], [8.808, 6.131, 5.73], [6.715, 4.896, 8.019], [2.352, 7.602, 7.3], [8.843, 6.853, 10.142], [8.712, 0.802, 5.079], [0.536, 1.785, 13.989], [2.51, 1.845, 7.39], [9.076, 0.783, 9.573], [6.956, 6.368, 11.904], [0.432, 4.045, 10.444], [8.504, 1.75, 22.689], [3.196, 6.972, 18.611], [8.422, 0.111, 18.622], [6.026, 8.873, 15.212], [9.657, 0.134, 16.965], [8.473, 3.5, 20.735], [9.788, 3.38, 17.006], [0.977, 8.627, 15.223], [0.819, 8.736, 22.762], [4.418, 8.816, 19.083], [1.767, 5.485, 15.153], [4.332, 5.237, 19.13], [4.628, 5.238, 21.219], [8.507, 8.742, 22.698], [8.471, 10.489, 20.743], [1.963, 5.402, 18.18], [5.748, 3.491, 20.922], [3.258, 1.742, 22.701], [8.476, 7.0, 20.733], [4.376, 1.704, 19.143], [0.503, 6.994, 20.933], [3.077, 3.579, 18.549], [7.802, 5.181, 17.546], [10.253, 6.998, 17.206], [3.259, 8.733, 22.689], [7.217, 6.991, 22.315], [4.487, 3.319, 17.132], [9.884, 5.246, 21.22], [9.486, 5.403, 15.209], [6.918, 10.469, 17.3], [7.212, 3.496, 22.315], [3.224, 6.972, 20.741], [8.716, 6.852, 18.53], [3.048, 10.474, 18.598], [9.884, 8.741, 21.232], [3.218, 10.495, 20.744], [3.219, 3.482, 20.735], [3.257, 5.229, 22.695], [9.884, 1.744, 21.227], [0.817, 1.744, 22.757], [0.814, 5.244, 22.753], [7.215, 10.493, 22.323], [5.583, 8.751, 17.087], [3.261, 1.635, 13.725], [0.496, 3.494, 20.936], [1.968, 10.489, 22.332], [6.068, 8.739, 22.747], [0.497, 10.491, 20.949], [8.411, 3.46, 18.552], [7.86, 4.269, 15.55], [6.063, 5.242, 22.744], [1.738, 0.167, 16.966], [8.504, 5.25, 22.686], [0.552, 5.061, 16.607], [5.72, 1.693, 17.65], [7.154, 1.799, 19.088], [9.708, 1.731, 19.025], [1.967, 6.985, 22.326], [0.451, 8.964, 17.023], [7.074, 7.77, 17.94], [4.627, 1.743, 21.225], [1.836, 3.285, 16.774], [6.065, 1.748, 22.748], [1.898, 1.81, 18.903], [9.497, 8.835, 18.993], [4.635, 8.737, 21.222], [0.591, 1.779, 17.407], [5.743, 10.492, 20.938], [1.705, 0.629, 11.886], [1.968, 3.49, 22.324], [5.749, 6.988, 20.924], [9.646, 5.107, 19.167], [7.366, 0.172, 14.954], [0.694, 0.201, 8.801], [0.285, 6.87, 14.064], [1.931, 8.615, 18.408], [7.205, 2.814, 16.836], [5.672, 5.468, 17.343], [2.627, 8.634, 11.189], [9.265, 9.875, 11.361], [3.01, 9.905, 15.208], [4.248, 7.189, 16.946], [6.118, 7.002, 14.087], [4.395, 0.086, 17.07], [3.679, 4.279, 15.265], [6.117, 4.947, 14.992]]}, "run_times": ["melt and quench of 2 cells with the learned potential PET-MAD, 64 runs (158 atoms): 2,185 to 5,118 s each on 4 vCPUs (AMD EPYC, Intel Xeon).", "r²SCAN relaxation, 128 runs (158 atoms): 114 to 1,376 s each on 16 vCPUs (AMD EPYC, Intel Xeon).", "HSE06 single point, 4 runs (158 atoms): 381 to 628 s each on 16 vCPUs (AMD EPYC)."]}